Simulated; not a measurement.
{"formula": "Y3IrPtAl2Sn2", "space_group": "Amm2", "property": "Mössbauer parameters", "of": {"nucleus": "193Ir"}, "method": {"name": "r²SCAN", "program": "dft", "known_error": "These runs use's own PAW data, which differ from the ground state's."}, "notes": ["Spin–orbit coupling is left out, which can move the gradients at and beside Ir, Pt and Sn. In our tests it moved some heavy elements' by next to nothing, and Bi's in Bi₂Se₃ by over half."], "values": {"sites": {"Ir": {"isomer_shift_mm_per_s": 1.03, "quadrupole_splitting_mm_per_s": 3.57, "Vzz_1e21_V_per_m2": 22.5, "asymmetry": 0.42, "Vzz_axis": "along c (towards a neighbouring Y)"}}}, "structure": {"cell": {"a": 4.399, "b": 12.196, "c": 7.259}, "sites": [["Y", "2a", 0, 0, 0], ["Y", "4d", 0, 0.1875, 0.3911], ["Ir", "2a", 0, 0, 0.6308], ["Pt", "2b", 0.5, 0, 0.3531], ["Al", "4e", 0.5, 0.1076, 0.6848], ["Sn", "4e", 0.5, 0.1683, 0.0897]], "relaxed_in": "r²SCAN", "starting_structure": "a calculated one from the Open Quantum Materials Database"}, "ground_state": {"method": "r²SCAN", "program": "dft", "energy_above_hull_meV_per_atom": 99, "magnetic_order": "none"}, "notes_on_the_results": {"notes": ["The parameters are for atoms at rest. Velocities are for the γ ray of 73 keV. The splitting has the sign of eQVzz, for the ground level's tabulated quadrupole moment Q of +751 mb (Stone, IAEA, INDC(NDS)-0833, 2021).", "By Löwdin's projections in the DFT code, Ir's d orbitals hold 8.17 electrons, and dxy + dx²−y² − (dxz + dyz)/2 − dz² is −0.05, with z along the axis of Vzz. These counts move charge from anions to cations, so they compare only between sites with like neighbours, and to about 0.03 electron. A positive imbalance makes Vzz more positive, but uneven p orbitals, which aren't counted, often outweigh it.", "The isomer shift is against Ir metal, from the density at the nucleus by a straight line that is fitted to the measured shifts of 7 sites. So few sites make the known error itself unsure, and five of them are complex ions, which we calculated in salts of our own choice."]}, "run_times": {"this_property": ["r²SCAN single point with electric field gradients (9 atoms, 2,112 k-points): 2.8 min on 4 vCPUs (Intel Xeon).", "r²SCAN single point with electric field gradients on a coarser k-mesh as a check (9 atoms, 960 k-points): 4.1 min on 4 vCPUs (Intel Xeon).", "r²SCAN single point (9 atoms, 448 k-points): 48 s on 4 vCPUs (AMD EPYC).", "Together these used 31 vCPU-minutes."]}}